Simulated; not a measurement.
{"formula": "CrIr5", "space_group": "P-62m", "property": "relaxed structure and formation energy", "method": {"name": "r²SCAN", "program": "dft", "known_error": "On magnetic metals in our tests, it missed measured formation enthalpies by 0.08 eV per atom and volumes by 2% on average. Its competing phases and elements may have used any of our builds. Put on one zero, their energies agreed within 0.13 meV per atom in nine of ten, but about one magnetic run in fifty ended in another state."}, "notes": ["A learned potential took the relaxation's first steps, and DFT finished it. No distortion of lower symmetry was looked for, except any that an order of spins or orbitals brings, so the crystal may be unstable against one.", "The values with spin–orbit coupling rest on a further run, with no atom moved and the spins started along c. All the others leave it out.", "The hull is built from a list of measured and predicted phases of these elements, in the same method. Most of those were relaxed by a learned potential and then loosely by DFT, which in a few left the potential's cell as it was.", "In our tests the cohesive energies of 22 transition metals missed by 0.4 eV per atom on average, and a compound carries its elements' errors in proportion.", "The states at the Fermi level are averaged over about 0.1 eV.", "A label such as Ir1 counts that element's sites, in the structure's order.", "The formation energy is relative to antiferromagnetic bcc Cr and fcc Ir.", "r²SCAN puts the magnetic metals Cr, Fe and Co too low in energy beside many of their compounds, so one that has been made can seem unstable, most of all where that element is among its competing phases. In our tests, the formation energies of CoSb, Co₂P, Zr₂Co, HfCo₂, FeGe, FeSi and Cr₃Si lay about 0.1 to 0.2 eV per atom above measured ones, but those of Pt's alloys with Cr or Fe (CrPt₃, FePt, FePt₃ and Fe₃Pt) lay about as far below.", "r²SCAN can give a metal moments that are too large, or that the real one lacks, and can choose the wrong order."], "caution": "Some of these results are doubtful; see the notes after them.", "structure": {"cell": {"a": 4.717, "c": 4.339}, "sites": [["Cr", "1a", 0, 0, 0], ["Ir", "2c", "1/3", "2/3", 0], ["Ir", "3g", 0.333, 0, 0.5]], "relaxed_in": "r²SCAN", "before_relaxation": {"source": "a calculated one from the Alexandria database", "space_group": "P-62m", "cell": {"a": 4.738, "c": 4.351}, "sites": [["Cr", "1a", 0, 0, 0], ["Ir", "2c", "1/3", "2/3", 0], ["Ir", "3g", 0.3295, 0, 0.5]]}}, "values": {"formation_energy_eV_per_atom": -0.091, "energy_above_hull_meV_per_atom": 86, "cohesive_energy_eV_per_atom": 6.61, "band_gap_eV": 0.0, "states_at_fermi_level_per_eV_per_atom": 0.85, "unenhanced_sommerfeld_coefficient_mJ_per_K2_per_mol_of_atoms": 2.01, "density_g_per_cm3": 20.12, "volume_Å3_per_atom": 13.93, "magnetic_order": "antiferromagnetic", "kind_of_order_is_decided_in_this_method": true, "net_moment_μB_per_formula_unit": 0.0, "formation_energy_with_spin_orbit_eV_per_atom": -0.092, "band_gap_with_spin_orbit_eV": 0.0, "states_at_fermi_level_with_spin_orbit_per_eV_per_atom": 0.9, "dimensions_of_bonding": 3, "is_polar": false, "nearest_neighbours_Å": {"Cr–Ir": 2.68, "Ir–Ir": 2.68}, "neighbours": {"Cr": "12 Ir (6 at 2.68 and 6 at 2.72 Å) [anticuboctahedron]", "Ir1": "9 Ir (6 at 2.68 and 3 at 2.72 Å) and 3 Cr at 2.72 Å [anticuboctahedron]", "Ir2": "2 Cr at 2.68 Å and 10 Ir (4 at 2.68 and 6 at 2.72 Å) [anticuboctahedron]"}, "lowest_mixture_of_other_formulas": [{"formula": "CrIr7", "space_group": "Fm-3m", "share_of_atoms": 0.667, "formation_energy_eV_per_atom": -0.14, "structure_is_from": "Alexandria"}, {"formula": "CrIr3", "space_group": "Pm-3m", "share_of_atoms": 0.333, "formation_energy_eV_per_atom": -0.249, "structure_is_from": "the Materials Project"}], "energy_above_that_mixture_meV_per_atom": 86}, "notes_on_the_results": {"notes": ["Another structure of this formula, one from Alexandria in space group Cmmm, lies 63 meV per atom below the crystal. That structure has a formation energy of −0.154 eV per atom and 13.9 Å³ per atom, and is listed with 6 atoms in its primitive cell. On its own mesh of k-points, that structure's gap is zero in r²SCAN.", "A non-collinear magnetic order, of which none was calculated, is likely to be lower."]}, "run_times": {"relaxation_and_ground_state": ["The learned potential PET-OMat, first guess at the structure, which DFT may not use (6 atoms): 8 s on 4 vCPUs (AMD EPYC).", "r²SCAN single point, 4 runs (6 atoms, spin-polarised): from 31 s (150 k-points) to 66 s (384 k-points, light settings) on 4 vCPUs (Intel Xeon), summing to 3.3 min.", "r²SCAN relaxation, 4 runs (spin-polarised): from 11 s (6 atoms, 576 k-points, 5 steps) to 38 s (12 atoms, 540 k-points, 4 steps) on 16 vCPUs, summing to 80 s.", "r²SCAN single point, 7 runs: from 11 s (6 atoms, 8×8×8 k-mesh, light settings) to 46 s (12 atoms, 192 k-points, spin-polarised, light settings) on 4 vCPUs (Intel Xeon), summing to 3.7 min.", "r²SCAN single point, 4 runs (12 atoms, spin-polarised): from 13 s (256 k-points, light settings) to 33 s (540 k-points) on 16 vCPUs, summing to 84 s.", "r²SCAN single point with band energies (12 atoms, 540 k-points, bands at 219 k-points, spin-polarised): 40 s on 16 vCPUs (AMD EPYC).", "r²SCAN single point with density of states (12 atoms, 108 k-points, 864-point k-mesh for the density of states, spin-polarised): 26 s on 16 vCPUs (AMD EPYC).", "r²SCAN+SOC single point with density of states (12 atoms, 108 k-points, 864-point k-mesh for the density of states): 62 s on 16 vCPUs (AMD EPYC).", "Together these used 1.8 vCPU-hours."]}}